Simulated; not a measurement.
{"formula": "KCeSiS4", "space_group": "P2_1/m", "property": "refractive index and optical absorption", "method": {"name": "r²SCAN+rVV10 by independent particles, moved to HSE06's gap, without excitons, local fields, phonons or spin–orbit coupling", "program": "dft", "known_error": "We have no test on magnets, and in our tests on 54 other crystals with direct gaps over 1.2 eV, it missed the refractive index measured below the gap by 3% on average."}, "notes": ["Spin–orbit coupling, which is left out, splits a partly filled f shell, and may change the gap and this spectrum markedly.", "The onsets share the error of HSE06's gap. We have no test on such magnets, and in our tests on 44 magnetic insulators of 3d metals HSE06 missed the measured gap by 0.7 eV on average.", "The remaining notes are on the crystal's structure and ground state.", "r²SCAN leaves the 4f electron of trivalent Ce at the Fermi level, which can make an insulator a metal. A partly filled 4f shell has several states in r²SCAN, and a calculation can end in one that is up to 0.1 eV per atom above the lowest.", "r²SCAN+rVV10 can choose the wrong magnetic order, or give one to a crystal that really has none."], "caution": "Some of these results are doubtful; see the notes after them.", "structure": {"cell": {"a": 6.53, "b": 6.539, "c": 8.581, "beta": 107.59}, "sites": [["K", "2e", 0.2251, 0.25, 0.4336], ["Ce", "2e", 0.2651, 0.25, 0.9468], ["Si", "2e", 0.7112, 0.25, 0.8116], ["S", "2e", 0.8952, 0.25, 0.064], ["S", "2e", 0.9071, 0.25, 0.6575], ["S", "4f", 0.501, 0.0029, 0.2288]], "relaxed_in": "r²SCAN+rVV10", "starting_structure": "a measured one from the Crystallography Open Database"}, "values": {"refractive_index_at_long_wavelengths": 2.02, "electronic_permittivity": 4.09, "refractive_index_at_589_nm": 2.07, "refractive_index_at_589_nm_by_polarisation": {"nearly perpendicular to the ab plane": 2.03, "along b": 2.08, "at 4° from a": 2.1}, "birefringence_at_long_wavelengths": 0.064, "birefringence_at_589_nm": 0.073, "abbe_number": 30, "onset_of_direct_absorption_at_1_per_μm_eV": 3.29, "onset_above_band_gap_eV": 0.0, "onset_of_direct_absorption_at_10_per_μm_eV": 5.64, "direct_absorption_at_589_nm_per_μm": 0, "efficiency_of_an_ideal_solar_cell_0.5_μm_thick_by_direct_absorption_percent": 1.5}, "ground_state": {"method": "r²SCAN+rVV10", "program": "dft", "energy_above_hull_meV_per_atom": 0, "magnetic_order": "ferromagnetic", "kind_of_order_is_decided_in_this_method": false}, "notes_on_the_results": {"notes": ["Every transition is moved up by 2.44 eV, which makes the least direct gap 3.29 eV, as in HSE06. That is also its band gap.", "The transition across r²SCAN+rVV10's least direct gap, at Γ, is weak: its Kane energy 2|p|²/m is 0.02 eV, as a mean over polarisations. No transition at that point up to 3.0 eV higher has a mean Kane energy of 1 eV.", "Some polarisation reaches 1 per μm at 3.29 eV, and each has done so by 4.33 eV. But they don't all reach it at once until 5.18 eV.", "Up to 10 eV, the mean ε₂, smoothed, has a peak of 7.8 at 9.5 eV.", "The shift exceeds the gap that it corrects, so the strength of the absorption near the edge is uncertain. Where that absorption is strong, the index is uncertain too, even at long wavelengths. In a magnet one shift for all transitions is crude, and those within an ion's own shell, which colour many such crystals, are missing. r²SCAN+rVV10 misplaces the f levels of Ce, so the transitions from or to them are unreliable.", "The remaining notes are on the crystal's structure and ground state.", "The magnetic order is undecided, since the lowest states are too close to rank with confidence.", "Beside the open 4f shell of trivalent Ce, the gap in r²SCAN+rVV10 usually opens at the 4f levels, and one of this size was typically a third of HSE06's in our tests."]}, "run_times": {"this_property": ["HSE06 single point with band energies (14 atoms, 24 k-points, bands at 6 k-points, spin-polarised): 3.9 min on 16 vCPUs (AMD EPYC).", "r²SCAN+rVV10 single point with independent-particle optics, 2 runs (14 atoms, 120 k-points, spin-polarised): 60 s (1 k-point for the optics, 46 empty bands) and 9.8 min (88 empty bands) on 16 vCPUs (AMD EPYC).", "Together these used 3.9 vCPU-hours."]}}